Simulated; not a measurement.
{"formula": "Sc10Ga3Bi3", "space_group": "P-62m", "property": "plasma frequency and Fermi velocity", "method": {"name": "r²SCAN", "program": "The DFT code and BoltzTraP2 26.3.1", "known_error": "In our tests on 28 metals, its plasma frequencies missed the measured ones by 13% in the median and were mostly too high, most of all in the magnets Fe and FeSn, at 1.7 and 2.6 times the measured."}, "notes": ["BoltzTraP2 interpolated the bands from 832 irreducible k-points. The sums over the Fermi surface are at 300 K, without spin–orbit coupling. The plasma frequency is Drude's, unscreened. All electrons are taken to have one mean free path λ, which isn't calculated. Correlations that make electrons heavier are left out.", "These are the figures of the magnetic order that is given, and can change much with that order."], "caution": "The crystal's structure or ground state is in some doubt; see the notes after the results.", "structure": {"cell": {"a": 8.286, "c": 6.086}, "sites": [["Sc", "3f", 0.2388, 0, 0], ["Sc", "3g", 0.7663, 0, 0.5], ["Sc", "4h", "1/3", "2/3", 0.2327], ["Ga", "3f", 0.61, 0, 0], ["Bi", "3g", 0.3994, 0, 0.5]], "relaxed_in": "r²SCAN", "starting_structure": "a calculated one from the Alexandria database"}, "values": {"plasma_frequency_eV": 1.54, "rms_fermi_velocity_1e5_m_per_s": 1.92, "resistivity_times_mean_free_path_1e-16_ohm_m2": 42.4, "lowest_plasma_frequency_eV": 1.33, "highest_plasma_frequency_eV": 1.64, "resistivity_times_mean_free_path_along_best_axis_1e-16_ohm_m2": 39.7, "resistivity_times_mean_free_path_along_worst_axis_1e-16_ohm_m2": 49.0, "spin_polarisation_of_current_percent": 19}, "ground_state": {"method": "r²SCAN", "program": "dft", "energy_above_hull_meV_per_atom": 9, "magnetic_order": "ferromagnetic", "kind_of_order_is_decided_in_this_method": false}, "notes_on_the_results": {"notes": ["The plasma frequency is 1.64 eV in the ab plane and 1.33 along c, with a root mean square of 1.54.", "The resistivity times λ is 39.7 × 10⁻¹⁶ Ω m² in the ab plane and 49.0 along c, with a harmonic mean of 42.4.", "The mean plasma frequency is 1.19 eV for the majority spin and 0.98 eV for the minority spin, which add in squares. In these sums the two spins have 0.26 and 0.29 states per eV and atom, with root-mean-square velocities of 2.15 and 1.68 × 10⁵ m/s. With one relaxation time, the current's spin polarisation is 19%, in favour of the majority spin.", "The remaining notes are on the crystal's structure and ground state.", "The magnetic order is undecided, since the lowest states are too close to rank with confidence. DFT often gives a metal weak moments that the real one lacks, so this one's may not be real."]}, "run_times": {"this_property": ["r²SCAN single point with band energies, 10 runs (16 atoms, 288 k-points, spin-polarised): from 64 s (bands at 35 k-points) to 3.2 min (bands at 320 k-points) on 16 vCPUs (AMD EPYC), summing to 23 min.", "BoltzTraP2, band interpolation and Boltzmann transport, 5 runs (16 atoms, 16 bands): from 4 s (60 irreducible k-points) to 12 s (832 irreducible k-points) on 4 vCPUs (AMD EPYC), summing to 32 s.", "Together these used 6.2 vCPU-hours."]}}